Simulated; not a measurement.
{"property": "core-level binding energies and their shifts (XPS)", "surface": "bare CoSi₂(111), ending in a Si–Co–Si trilayer", "species": "CF (carbon monofluoride), after a reaction on the surface. It is split into C (bonded to the surface's Si) and F (bonded to the surface's Si). Within the adsorbate 1 C–F bond opened. Within the slab 3 Co–Si bonds opened and 4 Co–Si bonds formed.", "structure_from": "r²SCAN+rVV10 in our DFT code relaxed it, after a search with a learned potential. That search was for the whole adsorbate and met this product on the way, so other products may lie lower, and the barrier to it wasn't calculated. In that functional it lies at -6.01 eV from the clean slab and the free adsorbate.", "series": ["Core levels of the products of the adsorption of CFx on bare CoSi₂(111), ending in a Si–Co–Si trilayer, changing the number of F", "Core levels of the products of the adsorption of CF on bare silicides and aluminides, changing the compound"], "slab": "The slab was cut from the bulk crystal, with 3 Si–Co–Si trilayers. The lowest is held at the bulk's places. Here its cell has 54 Si, 27 Co, C and F in all, on 1.10 nm², which makes 0.91 of the added species per nm².", "definition": "A binding energy is the energy that takes one electron out of that atom's core shell, with the other electrons relaxed and the nuclei held, as in the main line of an X-ray photoelectron spectrum (XPS). It counts from the Fermi level. For a shift from a gas, the clean face's work function is added. A shift is this line less the other, so that a positive one is a higher binding energy. Its initial-state part is the change in the depth of the shell's Kohn–Sham level without a hole, and its final-state part is the rest, which is negative where the hole is better screened. Satellites, multiplets and vibrations are left out.", "method": "Plane-wave PAW DFT in VASP 6.6.1, in r²SCAN, RPBE and PBEsol, all on that one structure, with a cutoff of 450 eV, real-space projectors, Gaussian smearing of 0.15 eV, a shifted 3×3 mesh, and the Coulomb kernel cut off across the vacuum. The PAW files are Si_GW, Co, C and F. Each energy is the difference of two self-consistent total energies, with and without the hole (ΔSCF). The hole is spherical and has no spin, and the rest of the core is frozen. The runs have no spin. The electron goes to the Fermi level. Our own classical correction, for a charge and its mirror image with the calculated dipole, takes out the repulsion of the hole's periodic images. Charges are Bader's, from critic2, and count the hole's own. They're only a rough guide to a shift, since a hole makes its atom's basin swell, and the border between two atoms of one element moves easily. So a species' gain of Bader electrons overstates what the hole draws from the slab, most of all where its atom is bonded to the surface. A bond here is a distance within about 0.4 Å of the sum of two covalent radii.", "scale": "The calculation gives only differences, so each functional is made to match one measured line of each element, which no shift depends on: F 1s at 694.31 eV in HF gas (as given by Beach, 1985); C 1s at 290.84 eV in CH4 gas (as given by Wang and Chong, 2025); Si 2p3/2 at 107.1 eV in SiH4 gas (our estimate from the 107.3 eV that Ozaki et al., 2016 give for Si 2p, which we take for the doublet's centre); Co 2p3/2 at 778.06 eV from the Fermi level in CoTe₂ (as given by Shelke et al., 2025).", "known_errors": "Our lab check was on faces of metals, clean and with atoms or small molecules. r²SCAN missed 19 measured shifts of the substrate's own top atoms by 0.07 eV on average, or 20% of their mean size (RPBE by 0.06 eV and PBEsol by 0.06 eV), and by 0.1 at most, and had the right sign in 15 of the 15 of 0.2 eV or more. It missed 34 binding energies by 0.20 eV on average, or 0.05% (RPBE by 0.26 eV and PBEsol by 0.27 eV), and by 0.7 at most. In a change of those from one species or surface to another it missed by 0.29 eV, or 23% of the changes' mean size. That met our own marks. It had no case like this one, with such a species on this sort of substrate, so these values' errors may be larger. The scale of Co is set in a metallic crystal, and carries over to other materials less well. On such scales r²SCAN's binding energies of gases were off from measurements by -0.1 to +0.1 eV for Sn, -1.2 to -0.3 eV for Ti, -1.1 to -0.3 eV for Cr, +0.3 to +0.4 eV for Fe and +0.2 to +0.9 eV for Co (at most 0.3%), and no other element was tested. A distance between such a line and another element's has that error too, and shifts between like compounds should be surer. On the molecules by which we chose the PAW files, r²SCAN's shifts differed on average from those of all-electron PySCF, whose whole core relaxes, by 0.03 eV for F (3%; 8 molecules; 0.01 eV in the final-state part alone), 0.05 eV for C (1%; 10 molecules; 0.03 eV in the final-state part alone), 0.18 eV for Si (7%; 6 molecules; 0.11 eV in the final-state part alone) and 0.04 eV for Co (5%; 2 molecules; 0.17 eV in the final-state part alone). In tests on Al, Cu or Ru, a line moved by 0.02 eV on average and 0.07 at most with the holes twice as far apart, at the same coverage (6 holes, in PBEsol); by 0.01 eV on average and 0.02 at most with a finer k-mesh (6 holes, in PBEsol); by 0.04 eV on average and 0.14 at most with a cutoff of 600 eV and exact projectors (6 holes, in r²SCAN). At the top of a tall species the holes' distance moved one by 0.11 eV. No thicker slab of a metal was tested. No shift of a surface species from a free molecule was checked against measurements, and such a one also has the error of the face's vacuum level. The lines are for this coverage, and include the field of the species in the other cells. In three PBEsol tests outside metals, a quarter of the coverage moved a line by 0.14 to 0.37 eV, or 14 to 27% of the species' change to the vacuum level. A line also depends on its structure: bonds 0.02 Å shorter moved one molecule's Hf 4f by 0.22 eV.", "substrate": {"about": "Its own lines are of a hole in a supercell of 81 atoms of the bulk crystal, at the slab's calculated lattice. The scales' crystals have lattices of their own, so even a pure metal's line can differ a little from the one that sets its scale.", "binding_energy_eV": {"Co 2p3/2": {"r²SCAN": 778.54, "RPBE": 778.61, "PBEsol": 778.59}, "Si 2p3/2": {"r²SCAN": 99.39, "RPBE": 99.5, "PBEsol": 99.58}}, "clean_face's_work_function_eV": {"r²SCAN": 5.29, "RPBE": 5.06, "PBEsol": 5.2}, "work_function_with_the_species_in_r²SCAN_eV": 5.29}, "lines": [{"line": "F 1s", "atom": "F1", "which_is": "F, bonded to Si of the surface", "atoms_like_it_with_itself": 1, "bond_lengths_ang": {"surface Si": [1.6]}, "height_over_the_clean_face's_outermost_heavy_atom_ang": 1.9, "binding_energy_eV": {"r²SCAN": 684.91, "RPBE": 684.9, "PBEsol": 684.97}, "shifts": [{"from": "free HF's F bonded to H", "eV": {"r²SCAN": -4.11, "RPBE": -4.35, "PBEsol": -4.14}, "initial-state_part_in_r²SCAN_eV": 0.34, "final-state_part_in_r²SCAN_eV": -4.45}], "in_r²SCAN": {"bader_charge_without_and_with_the_hole_e": [-0.86, -0.08], "species'_gain_of_bader_electrons_with_the_hole": 0.25, "correction_for_the_hole's_images_already_included_eV": -0.04}}, {"line": "C 1s", "atom": "C2", "which_is": "C, bonded to 4 Si of the surface", "atoms_like_it_with_itself": 1, "bond_lengths_ang": {"surface Si": [1.9, 1.91, 1.93, 2.0]}, "height_over_the_clean_face's_outermost_heavy_atom_ang": -0.3, "binding_energy_eV": {"r²SCAN": 282.57, "RPBE": 282.7, "PBEsol": 282.93}, "shifts": [{"from": "free CH4's C bonded to 4 H", "eV": {"r²SCAN": -2.98, "RPBE": -3.08, "PBEsol": -2.71}, "initial-state_part_in_r²SCAN_eV": 2.06, "final-state_part_in_r²SCAN_eV": -5.04}], "in_r²SCAN": {"bader_charge_without_and_with_the_hole_e": [-2.53, -2.29], "species'_gain_of_bader_electrons_with_the_hole": 0.75, "correction_for_the_hole's_images_already_included_eV": 0.0}}, {"line": "Si 2p3/2", "atom": "Si3", "which_is": "surface Si bonded to 2 Co and Si, and to F and C of the species", "atoms_like_it_with_itself": 1, "bond_lengths_ang": {"Co": [2.23, 2.43], "Si": [2.52], "species F": [1.6], "species C": [1.93]}, "height_over_the_clean_face's_outermost_heavy_atom_ang": 0.3, "binding_energy_eV": {"r²SCAN": 100.04, "RPBE": 100.08, "PBEsol": 100.15}, "shifts": [{"from": "the substrate's own line", "eV": {"r²SCAN": 0.65, "RPBE": 0.58, "PBEsol": 0.57}, "initial-state_part_in_r²SCAN_eV": 0.42, "final-state_part_in_r²SCAN_eV": 0.23}], "in_r²SCAN": {"bader_charge_without_and_with_the_hole_e": [1.71, 0.95], "correction_for_the_hole's_images_already_included_eV": 0.0}}, {"line": "Si 2p3/2", "atom": "Si4", "which_is": "surface Si bonded to 3 Co and 2 Si, and to C of the species", "atoms_like_it_with_itself": 1, "bond_lengths_ang": {"Co": [2.28, 2.3, 2.31], "Si": [2.55, 2.55], "species C": [2.0]}, "height_over_the_clean_face's_outermost_heavy_atom_ang": -1.4, "binding_energy_eV": {"r²SCAN": 99.63, "RPBE": 99.71, "PBEsol": 99.78}, "shifts": [{"from": "the substrate's own line", "eV": {"r²SCAN": 0.24, "RPBE": 0.21, "PBEsol": 0.21}, "initial-state_part_in_r²SCAN_eV": 0.18, "final-state_part_in_r²SCAN_eV": 0.06}], "in_r²SCAN": {"bader_charge_without_and_with_the_hole_e": [0.97, -0.1], "correction_for_the_hole's_images_already_included_eV": 0.0}}, {"line": "Si 2p3/2", "atom": "Si5", "which_is": "surface Si bonded to 4 Co and 2 Si, and to C of the species", "atoms_like_it_with_itself": 1, "bond_lengths_ang": {"Co": [2.28, 2.3, 2.36, 2.54], "Si": [2.52, 2.58], "species C": [1.9]}, "height_over_the_clean_face's_outermost_heavy_atom_ang": -1.0, "binding_energy_eV": {"r²SCAN": 99.7, "RPBE": 99.77, "PBEsol": 99.85}, "shifts": [{"from": "the substrate's own line", "eV": {"r²SCAN": 0.31, "RPBE": 0.27, "PBEsol": 0.27}, "initial-state_part_in_r²SCAN_eV": 0.28, "final-state_part_in_r²SCAN_eV": 0.03}], "in_r²SCAN": {"bader_charge_without_and_with_the_hole_e": [0.91, -0.04], "correction_for_the_hole's_images_already_included_eV": 0.0}}, {"line": "Si 2p3/2", "atom": "Si6", "which_is": "surface Si bonded to 2 Co and Si, and to C of the species", "atoms_like_it_with_itself": 1, "bond_lengths_ang": {"Co": [2.29, 2.37], "Si": [2.55], "species C": [1.91]}, "height_over_the_clean_face's_outermost_heavy_atom_ang": 0.1, "binding_energy_eV": {"r²SCAN": 99.13, "RPBE": 99.22, "PBEsol": 99.37}, "shifts": [{"from": "the substrate's own line", "eV": {"r²SCAN": -0.26, "RPBE": -0.28, "PBEsol": -0.21}, "initial-state_part_in_r²SCAN_eV": -0.04, "final-state_part_in_r²SCAN_eV": -0.22}], "in_r²SCAN": {"bader_charge_without_and_with_the_hole_e": [0.85, 0.12], "correction_for_the_hole's_images_already_included_eV": 0.0}}], "agreement_of_the_functionals": {"shifts_whose_sign_they_agree_on": 6, "shifts_whose_sign_they_disagree_on": 0, "their_mean_span": "0.14 eV, or 10% of the shifts' mean size"}, "clean_face's_top_atoms'_binding_energies_in_r²SCAN_eV": ["Si bonded to 3 Co and 3 Si, 0.0 Å deep: 98.54", "Si bonded to 4 Co and 3 Si, 1.4 Å deep: 99.23", "Si bonded to 4 Co, 2.9 Å deep: 99.33"], "structure": {"about": "In Å, with z along the outward normal. The atoms with lines are numbered, and the rest of the species and the slab's nearest atoms follow.", "cell_ang": [[11.259, 0.0, 0.0], [-5.629, 9.75, 0.0], [0.0, 0.0, 20.0]], "atoms": ["F1 0.00 0.00 0.00", "C2 -1.38 1.40 -2.17", "Si3 0.06 0.25 -1.58", "Si4 -0.07 2.32 -3.36", "Si5 -2.00 -0.22 -2.95", "Si6 -1.91 3.20 -1.82", "Co 1.79 1.21 -2.61", "Co -0.14 2.30 -5.64", "Co -0.40 -1.84 -2.74", "Co -0.15 4.48 -2.55", "Co -3.91 0.20 -4.15", "Co -3.65 -1.90 -2.68", "Co -3.80 4.45 -2.50", "Co -2.00 -0.96 -5.38", "Si 1.76 3.36 -1.91", "Si -4.19 -0.03 -1.60", "Si -1.97 1.26 -5.11", "Si -0.13 4.47 -4.85", "Si 1.77 1.21 -4.89", "Si -3.97 2.42 -3.37", "Si 1.73 -0.95 -3.37", "Si -1.99 5.57 -3.43", "Si -1.98 -3.22 -1.91", "Si -0.04 -2.06 -4.97", "Si -3.92 -2.13 -4.94", "Si 3.62 0.14 -1.93"]}, "run_times": ["the ground state of a slab in VASP, in PBEsol and then RPBE and then r²SCAN (83 atoms): 1,435 s on 16 vCPUs (AMD EPYC).", "a core hole of a slab in VASP, in PBEsol and then RPBE and then r²SCAN, 6 runs (83 atoms): 787 to 2,424 s each on 16 vCPUs (AMD EPYC, Intel Xeon)."]}